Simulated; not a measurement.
{"formula": "C30H46", "space_group": "P-1", "property": "band gap under pressure", "method": {"name": "r²SCAN+rVV10, from cells of slightly less and more volume with the shape and atoms relaxed, at 0 K", "program": "dft", "known_error": "In our tests of r²SCAN on nine mostly stiff crystals without moments, the gap's dE/d ln V was on average 1.0 eV from the measured one and its dE/dP 7 meV per GPa, though a soft crystal's error per GPa can be many times that."}, "notes": ["Its molecules, chains or layers are only weakly bound to one another, so the modulus, and any slope per GPa, is rough.", "The remaining notes are on the crystal's structure and ground state.", "In a crystal of molecules, the gap in r²SCAN+rVV10 was typically 35 to 45% narrower than by G₀W₀ in our tests."], "caution": "Some of these results are doubtful; see the notes after them.", "values": {"gap_slope_with_pressure_meV_per_GPa": -62.7, "gap_slope_with_log_volume_eV": 0.71, "least_direct_gap_slope_with_log_volume_eV": 0.55, "hydrostatic_bulk_modulus_GPa": 11.3}, "structure": {"cell": {"a": 5.928, "b": 9.823, "c": 10.393, "alpha": 90.46, "beta": 95.21, "gamma": 105.98}, "sites": [["C", "2i", 0.0335, 0.4539, 0.3758], ["C", "2i", 0.0568, 0.3953, 0.2441], ["C", "2i", 0.0543, 0.8297, 0.9633], ["C", "2i", 0.1269, 0.6306, 0.5473], ["C", "2i", 0.1572, 0.2667, 0.2542], ["C", "2i", 0.1546, 0.7025, 0.9741], ["C", "2i", 0.1652, 0.5891, 0.4245], ["C", "2i", 0.1806, 0.2085, 0.1209], ["C", "2i", 0.1789, 0.644, 0.8413], ["C", "2i", 0.2, 0.114, 0.7], ["C", "2i", 0.2593, 0.2703, 0.7408], ["C", "2i", 0.3444, 0.6865, 0.3475], ["C", "2i", 0.4107, 0.8432, 0.3905], ["C", "2i", 0.4236, 0.0661, 0.6993], ["C", "2i", 0.4302, 0.3619, 0.6541], ["H", "2i", 0.0322, 0.8675, 0.0593], ["H", "2i", 0.0402, 0.184, 0.3067], ["H", "2i", 0.037, 0.6196, 0.0262], ["H", "2i", 0.0779, 0.0491, 0.7629], ["H", "2i", 0.0993, 0.305, 0.7388], ["H", "2i", 0.1091, 0.0986, 0.6018], ["H", "2i", 0.1804, 0.4765, 0.1938], ["H", "2i", 0.1806, 0.917, 0.9207], ["H", "2i", 0.2266, 0.7349, 0.5856], ["H", "2i", 0.2511, 0.1166, 0.1303], ["H", "2i", 0.2469, 0.5511, 0.8505], ["H", "2i", 0.2523, 0.879, 0.3946], ["H", "2i", 0.2662, 0.6807, 0.2469], ["H", "2i", 0.3097, 0.2894, 0.073], ["H", "2i", 0.3094, 0.7241, 0.7937], ["H", "2i", 0.3283, 0.2965, 0.3122], ["H", "2i", 0.3261, 0.7315, 0.0315], ["H", "2i", 0.3393, 0.2845, 0.8414], ["H", "2i", 0.3453, 0.355, 0.5551], ["H", "2i", 0.3808, 0.9541, 0.6692], ["H", "2i", 0.4734, 0.4733, 0.6851], ["H", "2i", 0.5018, 0.8573, 0.4885], ["H", "2i", 0.4874, 0.9245, 0.2022]], "relaxed_in": "r²SCAN+rVV10", "starting_structure": "a measured one from the Crystallography Open Database"}, "ground_state": {"method": "r²SCAN+rVV10", "program": "dft", "energy_above_hull_meV_per_atom": 60, "band_gap_eV": 4.47, "magnetic_order": "none"}, "notes_on_the_results": {"notes": ["With 2% less and more volume (steps of 0.02 in ln V), and the shape and atoms relaxed, the pressure changes by +0.25 and −0.20 GPa, which is a bulk modulus of 11.3 GPa. Each 1% of volume changes a by 0.34%, b by 0.43% and c by 0.27%, and the angles too.", "The r²SCAN+rVV10 gap changes by −14 meV when squeezed and by +14 meV when stretched, so dE/d ln V is 0.71 eV and dE/dP is −62.7 meV per GPa.", "The least direct gap changes by −12 meV when squeezed and by +11 meV when stretched, so its dE/d ln V is 0.55 eV and its dE/dP is −49.2 meV per GPa.", "A slope of under 1 eV in the volume is within the method's error, so even its sign is unsure."]}, "run_times": {"this_property": ["r²SCAN+rVV10 relaxation in a fixed cell, 11 runs (76 atoms, 84 k-points): from 33 s (1 step) to 2.3 min (8 steps) on 16 vCPUs (Intel Xeon), summing to 17 min.", "r²SCAN+rVV10 single point with band energies, 3 runs (76 atoms, bands at 39 k-points): from 15 s (16 k-points) to 23 s (20 k-points) on 16 vCPUs (Intel Xeon), summing to 57 s.", "Together these used 4.8 vCPU-hours."]}}